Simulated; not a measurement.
{"formula": "YAlO3", "space_group": "P6_3/mmc", "property": "relaxed structure and ground state", "method": {"name": "B3LYP", "program": "dft", "in_general": "The crystal is relaxed with density functional theory in a plane-wave PAW code, using B3LYP, a hybrid functional that was fitted to molecules, with a fifth of exact exchange, with spin. DFT starts from a learned potential's guess (PET-MAD or PET-OMat) where that lies near the starting structure, and from the starting structure too where the guess goes far. A few collinear magnetic orders are tried wherever a moment survives, and the relaxation keeps the starting symmetry unless such an order lowers it. All this is at 0 K, for perfectly ordered crystals, without zero-point energy, spin–orbit coupling, a Hubbard U or long-range dispersion forces. Here r²SCAN relaxes each crystal first and searches its magnetic orders. B3LYP then relaxes it again on a coarser k-mesh, and its energy is corrected to the usual mesh by the change that r²SCAN shows between the two. In HSE06, where we tested it, that leaves an error of about 2 meV per atom in an insulator, and up to 20 in a metal. Where both functionals give a crystal no moments and a gap of over 0.15 eV, and r²SCAN shows that the coarser mesh displaces its structure, that is corrected in the same way.", "caveats": ["This hexagonal YAlO₃ follows an early report. A later study finds that compound to hold carbonate."]}, "values": {"volume_Å3_per_atom": 11.96, "density_g_per_cm3": 4.55, "formation_energy_eV_per_atom": -3.605, "band_gap_eV": 5.72, "least_direct_gap_eV": 6.07, "magnetic_order": "none"}, "structure": {"cell": {"a": 3.477, "c": 11.42}, "sites": [["Y", "2a", 0, 0, 0], ["Al", "2c", "1/3", "2/3", 0.25], ["O", "2b", 0, 0, 0.25], ["O", "4f", "1/3", "2/3", 0.0918]], "relaxed_in": "B3LYP", "starting_structure": "a calculated one from the Materials Project", "before_relaxation": {"space_group": "P6_3/mmc", "cell": {"a": 3.489, "c": 11.484}, "sites": [["Y", "2a", 0, 0, 0], ["Al", "2c", "1/3", "2/3", 0.25], ["O", "2b", 0, 0, 0.25], ["O", "4f", "1/3", "2/3", 0.0917]]}}, "notes_on_the_results": {"notes": ["Relaxed YAlO₃: space group P6_3/mmc, 10 atoms in the primitive cell, 11.96 Å³ per atom, 4.55 g/cm³", "Neighbours: Y has 8 O (6 at 2.26 and 2 at 2.85 Å). Al has 5 O (2 at 1.81 and 3 at 2.01 Å) [AlO₅ trigonal bipyramid]. O1 has 3 Al at 2.01 Å and 2 Y at 2.85 Å. O2 has 1 Al at 1.81 Å and 3 Y at 2.26 Å. The shortest Y–Y distance is 3.48 Å, Al–Al 3.48 Å and Y–Al 3.49 Å.", "Formation energy: −3.605 eV per atom, from hcp Y (space group P6_3/mmc, antiferromagnetic in the lowest state that our search found in B3LYP, unlike the real metal), fcc Al (space group Fm-3m) and O₂ molecules.", "Magnetism: no moments.", "r²SCAN had relaxed the crystal to 11.75 Å³ per atom.", "Band gap (B3LYP): 5.72 eV, indirect, from K to Γ. The least direct gap is 6.07 eV, at Γ. On this structure r²SCAN's gap is 4.27 eV, and its least direct gap is 4.60 eV."]}, "run_times": {"this_calculation": ["The learned potential PET-MAD, first guess at the structure, which DFT may not use (10 atoms): 9 s on 4 vCPUs (Intel Xeon).", "r²SCAN single point, 4 runs (10 atoms): from 4 s (50 k-points) to 14 s (98 k-points, spin-polarised) on 4 vCPUs, summing to 29 s.", "r²SCAN relaxation (10 atoms, 98 k-points, 5 steps): 5 s on 4 vCPUs (AMD EPYC).", "B3LYP relaxation (10 atoms, 50 k-points, 5 steps): 16 s on 16 vCPUs (Intel Xeon).", "r²SCAN single point with band energies, 2 runs (10 atoms, 98 k-points): 6 s (bands at 58 k-points) and 6 s (bands at 6 k-points) on 4 vCPUs (AMD EPYC).", "B3LYP single point with band energies (10 atoms, 54 k-points, bands at 1 k-point): 7 s on 16 vCPUs (AMD EPYC).", "Together these used 9.8 vCPU-minutes."]}}